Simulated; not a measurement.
{"material": "K₀.₅Ag₀.₅NbO₃/Ca₀.₅Pb₀.₅SnO₃ on Ca₀.₅Pb₀.₅SnO₃(001)", "family": "junctions of perovskite oxides", "design": {"substrate": "Ca0.5Pb0.5SnO3", "face": "001", "first": "K0.5Ag0.5NbO3", "second": "Ca0.5Pb0.5SnO3"}, "junction": "K₀.₅Ag₀.₅NbO₃/Ca₀.₅Pb₀.₅SnO₃ on Ca₀.₅Pb₀.₅SnO₃(001)", "structure": "perovskite", "substrate": "Ca₀.₅Pb₀.₅SnO₃", "face": "(001)", "method": {"program": "dft", "version": "0.2.0 for most permittivities and relaxations of superlattices", "settings": "PAW at 520 eV. Each layer is relaxed in r²SCAN as a strained bulk crystal. Its band edges are those of a dielectric-dependent hybrid, which is PBE0 with its share of exact exchange set once to the inverse of the layer's electronic permittivity in r²SCAN. r²SCAN adds the shifts from a finer k-mesh and from spin–orbit coupling. The potentials at the atoms of an r²SCAN superlattice line up the two layers, whose middles are held while the interfaces relax, and the barriers are the mean of its two interfaces'."}, "check_against_measurements": {"summary": "The barrier for holes was compared with five measured junctions (Schafranek et al., 2011; Treske et al., 2015; Baniecki et al., 2017; Kim et al., 2019; Hoffmann et al., 2026), which are too few for a verdict. Two of the five are photoemission values that their authors think 0.3 and 0.4 eV too small, and two more junctions were left out since laboratories disagree. Its mean error was 0.58 eV in a value, more than the measured values' mean size of 0.34 eV, and 0.43 eV in a change between two junctions, which beats predicting no change (0.73 eV) only through one of the five. Two barriers calculated as 1.1 eV were measured as 0.16 and 0.30 eV, and one calculated as −0.54 eV as 0.15 eV. HSE06, which hadn't been chosen beforehand, did better on the same five, with 0.37 eV in a value and 0.16 eV in a change. The barrier for electrons did worse than predicting no change, with a mean error of 1.2 eV on six junctions, whose values were derived from valence offsets and gaps, or from tunnelling fits that their authors call underestimates (Kim et al., 2017 and 2019; Cho et al., 2021). Alloys and the gaps are unchecked.", "properties": {"barrier for holes": {"bar": "missed, with too few cases, an error in a change of 0.43 eV, against a bar of 0.35 and 0.73 for predicting no change, and an error in a value of 0.58 eV, against a bar of 0.17", "least_change_taken_as_resolved": "0.75 eV"}}, "failed": {"barrier for electrons": "an error in a change of 0.83 eV, against a bar of 0.13 and 0.27 for predicting no change"}}, "warnings": "An alloy is one small ordered cell, the interfaces are undoped, and the atoms don't vibrate. Whether a layer could be grown, or would relax its strain, separate or take another structure, is untested. Each bulk layer keeps a centre of inversion, so a ferroelectric is calculated unpolarised. The superlattice's free planes can polarise. In five junctions with a titanate, barring their moves in the plane changed the r²SCAN line-up by up to 0.05 eV. Relaxed in the DFT code's r²SCAN, eleven alloys' lattice constants lay from 0.1% below to 0.8% above the interpolated ones, so an alloy's strains can be out by that much. Two B cations in equal amounts are in rock-salt order, whose gap may be far from a random alloy's. The layers share an AO plane at one interface and a BO₂ plane at the other, and the barriers are the mean of the two. Those planes leave no charge even where the cations' valences differ, so any electron gas is left out.", "definitions": "The barrier for electrons is the second layer's conduction edge less the first's, and that for holes is the first's valence edge less the second's. Of the four methods, the last is the result, and the only one that the check against measurements speaks of. The substrate only sets the lattice in the plane. Strain is positive under tension, against a lattice that in an alloy is interpolated linearly between calculated ones.", "barriers_from_the_first_layer_into_the_second_eV": {"r²SCAN": {"electrons": 0.912, "holes": -0.476}, "HSE06": {"electrons": 0.868, "holes": -0.658}, "dielectric-dependent hybrid": {"electrons": 0.965, "holes": -0.338}, "that hybrid with spin–orbit coupling": {"electrons": 0.97, "holes": -0.334}}, "calculated_alignment": "staggered (type II)", "layers": [{"material": "K₀.₅Ag₀.₅NbO₃", "is_an_ordered_model_of_an_alloy": true, "strains_along_the_cell_vectors_in_the_plane_percent": [1.3, 1.3], "principal_strains_in_the_plane_percent": [1.3, 1.3], "strain_along_the_growth_percent": 0.03, "mean_bonds_A": {"Nb–O": 1.998}, "mean_B_O_B_angles_degrees": {"in the plane": 179.9, "across the plane": 180.0}, "electronic_permittivity_r2scan": 6.25, "share_of_exact_exchange": 0.16, "orbitals_of_the_edges_r2scan": {"valence": {"O 2p": 0.848, "Ag 4d": 0.151}, "conduction": {"Nb 4d": 1.0}}, "gap_eV": {"r²SCAN": 1.855, "HSE06": 2.738, "dielectric-dependent hybrid": 2.734, "that hybrid with spin–orbit coupling": 2.704}, "structure_before_relaxing_A": {"symbols": ["O", "O", "O", "O", "O", "O", "O", "O", "O", "O", "O", "O", "Nb", "Nb", "Nb", "Nb", "K", "Ag", "K", "Ag"], "cell": [[5.676, 0.0, 0.0], [0.0, 5.676, 0.0], [0.0, 0.0, 7.862695]], "positions": [[1.2771, 1.5609, -0.196563], [4.1151, 1.2771, 0.196563], [1.5609, 4.3989, -0.196563], [4.3989, 4.1151, 0.196563], [0.283806, 0.0, 1.965674], [2.554194, 2.838, 1.965674], [1.2771, 1.5609, 4.127911], [4.1151, 1.2771, 3.734784], [1.5609, 4.3989, 4.127911], [4.3989, 4.1151, 3.734784], [-0.283806, 0.0, 5.897021], [3.121806, 2.838, 5.897021], [0.0, 0.0, 0.0], [2.838, 2.838, 0.0], [0.0, 0.0, 3.931347], [2.838, 2.838, 3.931347], [2.838, 0.0, 1.965674], [0.0, 2.838, 1.965674], [2.838, 0.0, 5.897021], [0.0, 2.838, 5.897021]]}, "structure_after_relaxing_A": {"symbols": ["O", "O", "O", "O", "O", "O", "O", "O", "O", "O", "O", "O", "Nb", "Nb", "Nb", "Nb", "K", "Ag", "K", "Ag"], "cell": [[5.676, 0.0, 0.0], [0.0, 5.676, 0.0], [0.0, 0.0, 7.926274]], "positions": [[1.41802, 1.41998, 7.926512], [4.258315, 1.420315, -0.00047], [1.417685, 4.255685, 7.926744], [4.25798, 4.25602, -0.000238], [-0.000437, 0.000204, 1.981568], [2.838617, 2.837832, 1.981568], [1.41802, 1.41998, 3.962899], [4.258315, 1.420315, 3.963607], [1.417685, 4.255685, 3.962667], [4.25798, 4.25602, 3.963375], [5.676437, -0.000204, 5.944705], [2.837383, 2.838168, 5.944705], [0.0, 0.0, -0.0], [2.838, 2.838, -0.0], [0.0, 0.0, 3.963137], [2.838, 2.838, 3.963137], [2.838009, -1.4e-05, 1.981568], [3.1e-05, 2.838051, 1.981568], [2.837991, 1.4e-05, 5.944705], [-3.1e-05, 2.837949, 5.944705]]}}, {"material": "Ca₀.₅Pb₀.₅SnO₃", "is_an_ordered_model_of_an_alloy": true, "strains_along_the_cell_vectors_in_the_plane_percent": [0.0, 0.0], "principal_strains_in_the_plane_percent": [0.0, 0.0], "strain_along_the_growth_percent": 0.05, "mean_bonds_A": {"Sn–O": 2.066}, "mean_B_O_B_angles_degrees": {"in the plane": 153.0, "across the plane": 151.9}, "electronic_permittivity_r2scan": 4.71, "share_of_exact_exchange": 0.212, "orbitals_of_the_edges_r2scan": {"valence": {"O 2s": 0.008, "O 2p": 0.685, "Sn 5p": 0.012, "Pb 6s": 0.292}, "conduction": {"O 2s": 0.141, "O 2p": 0.279, "Sn 5s": 0.499, "Ca 4s": 0.023, "Pb 6s": 0.051}}, "gap_eV": {"r²SCAN": 2.291, "HSE06": 2.948, "dielectric-dependent hybrid": 3.36, "that hybrid with spin–orbit coupling": 3.34}, "structure_before_relaxing_A": {"symbols": ["O", "O", "O", "O", "O", "O", "O", "O", "O", "O", "O", "O", "Sn", "Sn", "Sn", "Sn", "Ca", "Pb", "Ca", "Pb"], "cell": [[5.676, 0.0, 0.0], [0.0, 5.676, 0.0], [0.0, 0.0, 8.027]], "positions": [[1.2771, 1.5609, -0.200677], [4.1151, 1.2771, 0.200677], [1.5609, 4.3989, -0.200677], [4.3989, 4.1151, 0.200677], [0.283797, 0.0, 2.00675], [2.554203, 2.838, 2.00675], [1.2771, 1.5609, 4.214177], [4.1151, 1.2771, 3.812823], [1.5609, 4.3989, 4.214177], [4.3989, 4.1151, 3.812823], [-0.283797, 0.0, 6.02025], [3.121797, 2.838, 6.02025], [0.0, 0.0, 0.0], [2.838, 2.838, 0.0], [0.0, 0.0, 4.0135], [2.838, 2.838, 4.0135], [2.838, 0.0, 2.00675], [0.0, 2.838, 2.00675], [2.838, 0.0, 6.02025], [0.0, 2.838, 6.02025]]}, "structure_after_relaxing_A": {"symbols": ["O", "O", "O", "O", "O", "O", "O", "O", "O", "O", "O", "O", "Sn", "Sn", "Sn", "Sn", "Ca", "Pb", "Ca", "Pb"], "cell": [[5.676, 0.0, 0.0], [0.0, 5.676, 0.0], [0.0, 0.0, 8.030872]], "positions": [[1.2339, 1.597333, 7.680123], [3.994058, 1.16583, 0.384128], [1.681942, 4.51017, 7.646745], [4.4421, 4.078667, 0.350749], [0.536506, 0.011333, 2.007718], [2.423896, 3.055433, 2.007718], [1.2339, 1.597333, 4.366185], [3.994058, 1.16583, 3.631309], [1.681942, 4.51017, 4.399564], [4.4421, 4.078667, 3.664687], [5.139494, -0.011333, 6.023154], [3.252104, 2.620567, 6.023154], [-0.0, 0.0, 0.0], [2.838, 2.838, 0.0], [-0.0, 0.0, 4.015436], [2.838, 2.838, 4.015436], [2.892723, -0.226021, 2.007718], [-0.057295, 2.709445, 2.007718], [2.783277, 0.226021, 6.023154], [0.057295, 2.966555, 6.023154]]}}], "superlattice": {"thicknesses_A": {"Ca₀.₅Pb₀.₅SnO₃": 22.1, "K₀.₅Ag₀.₅NbO₃": 25.8}, "atoms_held": [1, 3, 6, 8, 11, 14, 17, 20, 23, 26, 29, 31, 34, 36, 39, 42, 45, 48, 51, 53, 56, 59, 63, 66, 70, 73, 76, 79, 82, 85, 89, 92, 95, 98, 102, 105, 108, 111, 115, 118], "structure_before_relaxing_A": {"symbols": ["O", "O", "O", "O", "O", "O", "O", "O", "O", "O", "O", "O", "O", "O", "O", "O", "O", "O", "O", "O", "O", "O", "O", "O", "O", "O", "O", "O", "O", "O", "O", "O", "O", "Sn", "Sn", "Sn", "Sn", "Sn", "Sn", "Sn", "Sn", "Sn", "Sn", "Sn", "Ca", "Ca", "Ca", "Pb", "Pb", "Pb", "Ca", "Ca", "Pb", "Pb", "Pb", "O", "O", "O", "O", "O", "O", "O", "O", "O", "O", "O", "O", "O", "O", "O", "O", "O", "O", "O", "O", "O", "O", "O", "O", "O", "O", "O", "O", "O", "O", "O", "O", "O", "O", "O", "O", "O", "O", "O", "Nb", "Nb", "Nb", "Nb", "Nb", "Nb", "Nb", "Nb", "Nb", "Nb", "Nb", "Nb", "Nb", "K", "K", "K", "Ag", "Ag", "Ag", "K", "K", "K", "K", "Ag", "Ag", "Ag"], "cell": [[5.676, 0.0, 0.0], [0.0, 5.676, 0.0], [0.0, 0.0, 47.845288]], "positions": [[1.2339, 1.597333, 47.494539], [1.2339, 1.597333, 7.680123], [1.2339, 1.597333, 15.710995], [3.994058, 1.16583, 8.415], [3.994058, 1.16583, 16.445872], [1.681942, 4.51017, 47.461161], [1.681942, 4.51017, 7.646745], [1.681942, 4.51017, 15.677617], [4.4421, 4.078667, 8.381621], [4.4421, 4.078667, 16.412493], [0.536506, 0.011333, 2.007718], [0.536506, 0.011333, 10.03859], [0.536506, 0.011333, 18.069462], [2.423896, 3.055433, 2.007718], [2.423896, 3.055433, 10.03859], [2.423896, 3.055433, 18.069462], [1.2339, 1.597333, 4.366185], [1.2339, 1.597333, 12.397057], [1.2339, 1.597333, 20.427929], [3.994058, 1.16583, 3.631309], [3.994058, 1.16583, 11.662181], [3.994058, 1.16583, 19.693053], [1.681942, 4.51017, 4.399564], [1.681942, 4.51017, 12.430436], [1.681942, 4.51017, 20.461308], [4.4421, 4.078667, 3.664687], [4.4421, 4.078667, 11.695559], [4.4421, 4.078667, 19.726431], [5.139494, 5.664667, 6.023154], [5.139494, 5.664667, 14.054026], [3.252104, 2.620567, 6.023154], [3.252104, 2.620567, 14.054026], [3.252104, 2.620567, 22.084898], [0.0, 0.0, -0.0], [0.0, 0.0, 8.030872], [0.0, 0.0, 16.061744], [2.838, 2.838, 8.030872], [2.838, 2.838, 16.061744], [0.0, 0.0, 4.015436], [0.0, 0.0, 12.046308], [0.0, 0.0, 20.07718], [2.838, 2.838, 4.015436], [2.838, 2.838, 12.046308], [2.838, 2.838, 20.07718], [2.892723, 5.449979, 2.007718], [2.892723, 5.449979, 10.03859], [2.892723, 5.449979, 18.069462], [5.618705, 2.709445, 2.007718], [5.618705, 2.709445, 10.03859], [5.618705, 2.709445, 18.069462], [2.783277, 0.226021, 6.023154], [2.783277, 0.226021, 14.054026], [0.057295, 2.966555, 6.023154], [0.057295, 2.966555, 14.054026], [0.057295, 2.966555, 22.084898], [1.41802, 1.41998, 24.066705], [1.41802, 1.41998, 31.992979], [1.41802, 1.41998, 39.919253], [4.258315, 1.420315, 24.065997], [4.258315, 1.420315, 31.992271], [4.258315, 1.420315, 39.918545], [4.258315, 1.420315, 47.844819], [1.417685, 4.255685, 24.066937], [1.417685, 4.255685, 31.993211], [1.417685, 4.255685, 39.919485], [4.25798, 4.25602, 24.066229], [4.25798, 4.25602, 31.992503], [4.25798, 4.25602, 39.918777], [4.25798, 4.25602, 47.845051], [5.675563, 0.000204, 26.048035], [5.675563, 0.000204, 33.974309], [5.675563, 0.000204, 41.900583], [2.838617, 2.837832, 26.048035], [2.838617, 2.837832, 33.974309], [2.838617, 2.837832, 41.900583], [1.41802, 1.41998, 28.029366], [1.41802, 1.41998, 35.95564], [1.41802, 1.41998, 43.881914], [4.258315, 1.420315, 28.030074], [4.258315, 1.420315, 35.956348], [4.258315, 1.420315, 43.882622], [1.417685, 4.255685, 28.029134], [1.417685, 4.255685, 35.955408], [1.417685, 4.255685, 43.881682], [4.25798, 4.25602, 28.029842], [4.25798, 4.25602, 35.956116], [4.25798, 4.25602, 43.88239], [0.000437, 5.675796, 22.084898], [0.000437, 5.675796, 30.011172], [0.000437, 5.675796, 37.937446], [0.000437, 5.675796, 45.86372], [2.837383, 2.838168, 30.011172], [2.837383, 2.838168, 37.937446], [2.837383, 2.838168, 45.86372], [0.0, 0.0, 24.066467], [0.0, 0.0, 31.992741], [0.0, 0.0, 39.919015], [2.838, 2.838, 24.066467], [2.838, 2.838, 31.992741], [2.838, 2.838, 39.919015], [2.838, 2.838, 0.0], [0.0, 0.0, 28.029604], [0.0, 0.0, 35.955878], [0.0, 0.0, 43.882152], [2.838, 2.838, 28.029604], [2.838, 2.838, 35.955878], [2.838, 2.838, 43.882152], [2.838009, 5.675986, 26.048035], [2.838009, 5.675986, 33.974309], [2.838009, 5.675986, 41.900583], [3.1e-05, 2.838051, 26.048035], [3.1e-05, 2.838051, 33.974309], [3.1e-05, 2.838051, 41.900583], [2.837991, 1.4e-05, 22.084898], [2.837991, 1.4e-05, 30.011172], [2.837991, 1.4e-05, 37.937446], [2.837991, 1.4e-05, 45.86372], [5.675969, 2.837949, 30.011172], [5.675969, 2.837949, 37.937446], [5.675969, 2.837949, 45.86372]]}, "structure_after_relaxing_A": {"symbols": ["O", "O", "O", "O", "O", "O", "O", "O", "O", "O", "O", "O", "O", "O", "O", "O", "O", "O", "O", "O", "O", "O", "O", "O", "O", "O", "O", "O", "O", "O", "O", "O", "O", "Sn", "Sn", "Sn", "Sn", "Sn", "Sn", "Sn", "Sn", "Sn", "Sn", "Sn", "Ca", "Ca", "Ca", "Pb", "Pb", "Pb", "Ca", "Ca", "Pb", "Pb", "Pb", "O", "O", "O", "O", "O", "O", "O", "O", "O", "O", "O", "O", "O", "O", "O", "O", "O", "O", "O", "O", "O", "O", "O", "O", "O", "O", "O", "O", "O", "O", "O", "O", "O", "O", "O", "O", "O", "O", "O", "Nb", "Nb", "Nb", "Nb", "Nb", "Nb", "Nb", "Nb", "Nb", "Nb", "Nb", "Nb", "Nb", "K", "K", "K", "Ag", "Ag", "Ag", "K", "K", "K", "K", "Ag", "Ag", "Ag"], "cell": [[5.676, 0.0, 0.0], [0.0, 5.676, 0.0], [0.0, 0.0, 47.845288]], "positions": [[1.250062, 1.649235, 47.61917], [1.2339, 1.597333, 7.680123], [1.21622, 1.609727, 15.725227], [3.994058, 1.16583, 8.415], [3.969297, 1.147595, 16.422824], [1.608789, 4.407547, 47.75962], [1.681942, 4.51017, 7.646745], [1.682192, 4.518701, 15.690935], [4.4421, 4.078667, 8.381621], [4.434286, 4.080563, 16.398868], [0.493409, 0.069497, 2.017383], [0.536506, 0.011333, 10.03859], [0.490596, 0.013002, 18.048553], [2.498377, 2.958252, 1.987867], [2.423896, 3.055433, 10.03859], [2.45905, 3.038655, 18.055944], [1.22402, 1.602691, 4.370843], [1.2339, 1.597333, 12.397057], [1.135052, 1.643858, 20.291659], [3.989867, 1.16993, 3.625924], [3.994058, 1.16583, 11.662181], [3.985756, 1.142976, 19.705092], [1.678122, 4.519634, 4.356111], [1.681942, 4.51017, 12.430436], [1.530463, 4.364435, 20.320537], [4.426485, 4.086661, 3.655329], [4.4421, 4.078667, 11.695559], [4.434212, 4.026245, 19.912776], [5.134439, 5.67027, 6.024604], [5.139494, 5.664667, 14.054026], [3.247673, 2.625398, 6.020367], [3.252104, 2.620567, 14.054026], [3.069501, 2.774557, 22.147017], [-0.007363, 0.004675, 0.012743], [0.0, 0.0, 8.030872], [-0.01731, 0.001549, 16.049031], [2.838, 2.838, 8.030872], [2.843758, 2.835298, 16.054138], [-0.017445, 0.007954, 4.018398], [0.0, 0.0, 12.046308], [-0.006392, -0.011193, 20.054467], [2.831902, 2.835278, 4.011111], [2.838, 2.838, 12.046308], [2.803038, 2.787573, 20.075253], [2.86113, 5.45194, 1.992969], [2.892723, 5.449979, 10.03859], [2.85239, 5.443413, 18.029238], [5.597669, 2.736428, 1.957093], [5.618705, 2.709445, 10.03859], [5.653918, 2.716168, 18.098824], [2.773893, 0.224728, 6.012589], [2.783277, 0.226021, 14.054026], [0.051536, 2.961535, 6.019948], [0.057295, 2.966555, 14.054026], [-0.00547, 2.971112, 21.996389], [1.467979, 1.416124, 24.04135], [1.41802, 1.41998, 31.992979], [1.423113, 1.44641, 39.870265], [4.335369, 1.470398, 24.243386], [4.258315, 1.420315, 31.992271], [4.256354, 1.451486, 39.9397], [4.03803, 1.293751, 48.177811], [1.446237, 4.250253, 23.989289], [1.417685, 4.255685, 31.993211], [1.434509, 4.286116, 39.90425], [4.275555, 4.286973, 24.178636], [4.25798, 4.25602, 31.992503], [4.266064, 4.273764, 39.962458], [4.314967, 4.1629, 48.164945], [5.764821, -0.075841, 26.087854], [5.675563, 0.000204, 33.974309], [5.75235, 0.068937, 41.896012], [2.766041, 2.85503, 26.067429], [2.838617, 2.837832, 33.974309], [2.716277, 2.821222, 41.905977], [1.429262, 1.402714, 28.072615], [1.41802, 1.41998, 35.95564], [1.392989, 1.449012, 44.001966], [4.268437, 1.416101, 28.000843], [4.258315, 1.420315, 35.956348], [4.221066, 1.389357, 43.803257], [1.413644, 4.232688, 28.102563], [1.417685, 4.255685, 35.955408], [1.453462, 4.287258, 43.943448], [4.241059, 4.25025, 28.024981], [4.25798, 4.25602, 35.956116], [4.289213, 4.223048, 43.74561], [-0.172278, 5.684955, 22.14816], [-0.017735, 5.648004, 30.017106], [0.000437, 5.675796, 37.937446], [-0.155008, 5.606912, 45.827207], [2.869824, 2.822967, 30.024152], [2.837383, 2.838168, 37.937446], [3.102225, 2.865105, 45.885701], [-0.125022, 0.05086, 24.105308], [0.0, 0.0, 31.992741], [0.016397, -0.161081, 39.94038], [2.728381, 2.867355, 24.098789], [2.838, 2.838, 31.992741], [2.839823, 2.690201, 39.904089], [2.775219, 2.845524, -0.043319], [0.002862, 0.180303, 28.041418], [0.0, 0.0, 35.955878], [0.162741, -0.003929, 43.922576], [2.824879, 3.002374, 28.050649], [2.838, 2.838, 35.955878], [3.027767, 2.83191, 43.83569], [2.806826, 5.729669, 26.078433], [2.838009, 5.675986, 33.974309], [2.880419, 5.636454, 41.891278], [-0.064872, 2.959679, 26.113068], [3.1e-05, 2.838051, 33.974309], [0.089828, 2.742684, 41.888557], [2.802735, 0.034852, 22.098392], [2.841609, 0.043216, 30.03274], [2.837991, 1.4e-05, 37.937446], [2.88694, 0.025913, 45.849612], [5.665459, 2.928992, 30.062006], [5.675969, 2.837949, 37.937446], [5.722699, 2.865243, 45.80648]]}}, "run_times": ["r²SCAN relaxation of a strained layer in the DFT code, 4 runs (20 atoms): 45 to 77 s each on 16 vCPUs (AMD EPYC, Intel Xeon).", "r²SCAN bands and permittivity of a strained layer in the DFT code, 2 runs (20 atoms): 83 to 233 s each on 16 vCPUs (AMD EPYC, Intel Xeon).", "r²SCAN, HSE06, dielectric-dependent hybrid and spin–orbit levels of a strained layer in the DFT code, 2 runs (20 atoms): 113 to 250 s each on 16 vCPUs (AMD EPYC, Intel Xeon).", "r²SCAN relaxation of the superlattice (120 atoms): 660 s on 16 vCPUs (Intel Xeon)."]}